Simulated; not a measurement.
{"what": "The passage of one W atom through monolayer 1T-SnS₂ with one S vacancy in the upper face.", "series": ["Metals through monolayer 1T-SnS₂ with one S vacancy in the upper face (the metal changes)", "W through openings in monolayer 1T-SnS₂ (the opening changes)", "W through sheets with one chalcogen vacancy in the upper face (the sheet changes)"], "method": "Plane-wave PAW DFT in our DFT code, with a smooth cutoff about 330 eV, Gaussian smearing of 0.01 eV, a dipole correction and a search for lower electronic states at each minimum and top. Structures, and every value that names no other method, are from r²SCAN+rVV10 on Γ alone, at its own lattice constant. The values of HSE06+rVV10, rev-vdW-DF2, RPBE are single points at those structures, and not their own minima or saddles. HSE06's rVV10 has our DFT code's own fitted damping. RPBE has no dispersion. Each value under energies includes the change that r²SCAN+rVV10 gave on a Γ-centred 3×3 k-mesh. The periodic cell is neutral, with one guest, and the sheet free-standing, with no substrate, metal film or field. Energies are static, with no zero-point or thermal terms, and with collinear spin and no spin–orbit coupling.", "search": "The learned potential PET-MAD-S 1.6 proposed the structures: it dropped the atom on up to ten spots of each face (or of one, where they're alike) and put it at 16 random places in the sheet, all within 2.7 Å of the defect's middle, and relaxed 14 ways through, of which 3 had their minima relaxed in DFT. The minima and tops given here were then relaxed in r²SCAN+rVV10, with every atom free and the cell fixed, the tops by a climbing elastic band. The atom was also dropped into the widest channel, and straight over the potential's best landing, in r²SCAN+rVV10 itself. The path is the lowest over all those hops, which may be joined through copies by symmetry. Hops that looked far lower than the highest weren't climbed. No path was tried on which the atom stays behind in place of one of the sheet's, so a lower route may exist.", "lab_check": "The barriers are unchecked, as we found no measured one for a metal's passage through a known opening. Against related measurements, mostly on supported sheets or bulk crystals, r²SCAN+rVV10 missed two of our marks. Taking a top under the free atom's energy plus 0.3 eV as passable, it gave 4 of 5 reported outcomes (3 of them inferred with DFT's help), but not the only one that was blocked, Au at bilayer silica. For K on graphene it gave a binding 46% (0.46 eV) stronger, and a height just over 7% lower, than those on graphite, against marks of 25% and 7%. It met our marks on 6 bond lengths in graphene's holes (1.2% off on average; 4 are EXAFS fits of N-doped carbon powders) and on adatoms' sites and magnetism (5 of 6 right, but not Co's site).", "known_errors": "The search can miss a lower path or minimum. A second one, with other random starts and twice the effort, moved 5 of 58 random cases' barriers by over 0.1 eV: one down by 0.4 eV (53%), and four up by 8 to 14%. Another learned potential led DFT to a barrier over 0.1 eV lower in 2 of 27 (by 4 to 5%), and to such a deeper minimum in 1 of 28 (by 7% of its binding). Cells about twice as large moved 10 barriers by 0.05 eV on average (1.5% of their mean, but 45% of the smallest), and their binding energies by up to 7%, though the cases that depend most on the k-mesh weren't among them. In 4 cases VASP, on the same structures, differed by up to 0.02 eV in the barrier (at most 8%) and up to 0.13 eV in the binding energy (29% of that one).", "definitions": "A minimum counts if the guest has pulled none of the sheet's atoms from its place and lies within 3.5 Å of the defect's axis, or else only where no other was found. A landing is the lowest such one that an atom dropped from that side relaxed into, which can lie within the sheet, or at which the proposed paths stopped at over 2.0 Å from the middle on that side, if the way from there has the same top. A barrier is the path's top over that landing, so it leaves out the energy to get away again afterwards. The binding energy is the free atom's and the empty sheet's, less that of the deepest minimum that counts, which needn't lie on the path. A height is over the sheet's middle plane, as that lies about the atom. The solid metal is bcc W. An atom is out of its place if it has lost over half of its bonds or, except at a landing, if the guest has taken its site. Such exchanges weren't searched for, and can lie much deeper.", "doubts": ["Some of these results are doubtful; see the notes after them."], "empty_sheet": {"cell": "Sn16S31", "unstrained_lattice_constant_A": 3.655, "faces_are_alike": false, "widest_straight_channel_radius_to_the_nuclei_A": 1.97, "cell_moment_muB": {"r²SCAN+rVV10": 0.0, "HSE06+rVV10": 0.0, "rev-vdW-DF2": 0.0, "RPBE": 0.0}, "highest_filled_and_lowest_empty_level_from_the_upper_vacuum_eV": {"r²SCAN+rVV10": [-6.21, -5.1], "HSE06+rVV10": [-6.47, -4.92]}, "about": "This is the lowest form that was found from starts near the plain cut. One whose atoms have hopped to other sites could be lower.", "largest_move_as_the_opening_relaxed_A": 0.54}, "free_atom_moment_muB": {"r²SCAN+rVV10": 6.0, "HSE06+rVV10": 6.0, "rev-vdW-DF2": 6.0, "RPBE": 6.0}, "outcome": "A trap lies on the path, out of which the atom has to climb about 3.6 eV in r²SCAN+rVV10, more than the barrier from above. On the way from below the atom meets a trap, out of which it has to climb about 3.3 eV in r²SCAN+rVV10, more than the barrier from that side.", "energies": {"barrier_from_above_eV": {"r²SCAN+rVV10": 0.75, "HSE06+rVV10": 0.84, "rev-vdW-DF2": 0.41, "RPBE": 0.38}, "barrier_from_below_eV": {"r²SCAN+rVV10": 0.07, "HSE06+rVV10": 0.02, "rev-vdW-DF2": 0.13, "RPBE": 0.19}, "binding_energy_eV": {"r²SCAN+rVV10": 7.96, "HSE06+rVV10": 7.77, "rev-vdW-DF2": 8.8, "RPBE": 7.64}, "top_over_the_free_atom_eV": {"r²SCAN+rVV10": -4.44, "HSE06+rVV10": -4.21, "rev-vdW-DF2": -5.41, "RPBE": -4.43}, "top_over_the_deepest_minimum_eV": {"r²SCAN+rVV10": 3.52, "HSE06+rVV10": 3.55, "rev-vdW-DF2": 3.39, "RPBE": 3.21}, "deepest_minimum_over_the_solid_metal_eV": {"r²SCAN+rVV10": 0.4}, "top_over_the_solid_metal_eV": {"r²SCAN+rVV10": 3.92}}, "landing_from_below": {"nearest_neighbours_A": {"S": [2.21, 2.25, 2.25]}, "guest_hirshfeld_moment_muB": 1.87, "guest_bader_charge_e": 1.31, "sheet_bonds_opened": ["S–Sn from 2.45 to 4.44 Å", "S–Sn from 2.55 to 4.36 Å", "S–Sn from 2.60 to 3.47 Å"], "sheet_bonds_made": ["S–Sn from 2.90 to 2.47 Å"], "largest_move_of_a_sheet_atom_A": 2.06, "cell_moment_muB": {"r²SCAN+rVV10": 2.0, "HSE06+rVV10": 2.0, "rev-vdW-DF2": 2.0, "RPBE": 2.0}, "highest_filled_and_lowest_empty_level_from_the_upper_vacuum_eV": {"r²SCAN+rVV10": [-5.44, -4.99], "HSE06+rVV10": [-5.52, -4.84]}}, "deepest_minimum": {"nearest_neighbours_A": {"S": [2.25, 2.25, 2.25], "Sn": [2.77, 2.77, 2.77]}, "guest_hirshfeld_moment_muB": 0.0, "guest_bader_charge_e": 1.25, "sheet_bonds_opened": ["S–Sn from 2.44 to 3.17 Å", "S–Sn from 2.55 to 3.17 Å", "S–Sn from 2.55 to 3.16 Å", "S–Sn from 2.44 to 3.16 Å"], "largest_move_of_a_sheet_atom_A": 0.67, "cell_moment_muB": {"r²SCAN+rVV10": 0.0, "HSE06+rVV10": 0.0, "rev-vdW-DF2": 0.0, "RPBE": 0.0}, "highest_filled_and_lowest_empty_level_from_the_upper_vacuum_eV": {"r²SCAN+rVV10": [-5.58, -4.99], "HSE06+rVV10": [-5.63, -4.83]}}, "top_of_the_path": {"nearest_neighbours_A": {"S": [2.23, 2.27, 2.29]}, "guest_hirshfeld_moment_muB": 1.99, "guest_bader_charge_e": 1.32, "sheet_bonds_opened": ["S–Sn from 2.45 to 4.30 Å", "S–Sn from 2.55 to 4.21 Å", "S–Sn from 2.60 to 3.71 Å"], "sheet_bonds_made": ["S–Sn from 2.90 to 2.49 Å"], "largest_move_of_a_sheet_atom_A": 2.04, "cell_moment_muB": {"r²SCAN+rVV10": 2.0, "HSE06+rVV10": 2.0, "rev-vdW-DF2": 2.0, "RPBE": 2.0}, "highest_filled_and_lowest_empty_level_from_the_upper_vacuum_eV": {"r²SCAN+rVV10": [-5.44, -4.93], "HSE06+rVV10": [-5.5, -4.79]}, "energy_of_bending_the_sheet_alone_eV": 3.8}, "structures": {"about": "Cartesian positions in Å, from r²SCAN+rVV10, of the guest and of 24 of the sheet's atoms about its way.", "cell": [[14.62, 0.0, 0.0], [-7.31, 12.662, 0.0], [0.0, 0.0, 17.0]], "empty": ["Sn -1.66 0.96 0.51", "S -1.89 -1.12 -1.50", "S -1.78 3.39 1.67", "S -3.45 1.99 -1.14", "Sn 1.84 -5.31 -0.04", "Sn -0.08 -2.30 -0.35", "S 1.70 -3.05 1.30", "S 0.00 -4.39 -1.63", "Sn 1.95 1.22 -0.35", "S 3.49 0.05 1.30", "S 1.73 -1.00 -1.58", "S 1.86 3.09 1.40", "S 0.03 2.20 -1.50", "Sn 3.62 -2.09 -0.10", "S 5.41 -3.13 1.43", "S 3.64 -4.22 -1.51", "S 5.47 -1.04 -1.51", "S 3.81 2.20 -1.63", "S -3.83 -0.15 1.67", "Sn -1.86 -5.31 -0.01", "S 0.00 -6.31 1.44", "Sn -3.67 -2.10 0.03", "S -1.75 -3.16 1.40", "S -3.67 -4.22 -1.45"], "landing_from_below": ["W 1.47 -3.04 -2.76", "Sn -1.96 1.18 -0.35", "S -1.39 -1.14 -0.95", "S -1.82 3.06 1.35", "S -3.79 2.15 -1.63", "Sn 1.79 -5.27 -0.03", "Sn -0.20 -1.41 1.50", "S 1.76 -2.97 1.32", "S -0.01 -4.41 -1.76", "Sn 1.74 0.97 0.06", "S 3.82 -0.14 1.43", "S 2.07 -0.99 -2.19", "S 1.79 3.17 1.49", "S -0.12 2.26 -1.65", "Sn 3.63 -2.04 -0.22", "S 5.37 -3.20 1.31", "S 3.30 -4.07 -1.96", "S 5.64 -1.08 -1.60", "S 3.57 2.06 -1.43", "S -3.60 0.10 1.43", "Sn -1.87 -5.29 0.14", "S -0.01 -6.35 1.48", "Sn -3.59 -2.10 0.16", "S -2.01 -3.30 1.74", "S -3.58 -4.17 -1.37"], "deepest_minimum": ["W 0.00 0.00 -1.28", "Sn -1.96 1.13 0.31", "S -1.85 -1.07 -1.96", "S -1.82 3.24 1.55", "S -3.62 2.09 -1.34", "Sn 1.84 -5.31 0.04", "Sn 0.00 -2.27 0.31", "S 1.89 -3.20 1.55", "S 0.00 -4.18 -1.34", "Sn 1.96 1.13 0.31", "S 3.72 -0.04 1.55", "S 1.85 -1.07 -1.96", "S 1.82 3.24 1.55", "S 0.00 2.14 -1.96", "Sn 3.67 -2.12 -0.12", "S 5.49 -3.17 1.39", "S 3.62 -4.30 -1.50", "S 5.54 -0.98 -1.50", "S 3.62 2.09 -1.34", "S -3.72 -0.04 1.55", "Sn -1.84 -5.31 0.04", "S 0.00 -6.31 1.53", "Sn -3.67 -2.12 -0.12", "S -1.89 -3.20 1.55", "S -3.62 -4.30 -1.50"], "top_of_the_path": ["W 1.13 -2.76 -2.49", "Sn -1.93 1.16 -0.42", "S -1.33 -1.21 -1.03", "S -1.83 3.05 1.31", "S -3.77 2.14 -1.69", "Sn 1.78 -5.29 -0.05", "Sn -0.21 -1.45 1.50", "S 1.78 -2.99 1.31", "S -0.12 -4.43 -1.60", "Sn 1.75 1.01 0.19", "S 3.85 -0.17 1.46", "S 2.06 -0.80 -1.99", "S 1.79 3.25 1.57", "S -0.05 2.25 -1.63", "Sn 3.63 -2.03 -0.24", "S 5.36 -3.20 1.26", "S 3.05 -3.92 -2.02", "S 5.63 -1.06 -1.60", "S 3.57 2.09 -1.34", "S -3.54 0.06 1.35", "Sn -1.86 -5.31 0.17", "S 0.02 -6.38 1.50", "Sn -3.59 -2.14 0.10", "S -2.04 -3.29 1.75", "S -3.61 -4.20 -1.38"]}, "notes_on_the_results": {"doubts": ["The finer k-mesh moved r²SCAN+rVV10's binding energy from 8.31 to 7.96 eV, so it probably depends on the cell's size too.", "The finer k-mesh moved r²SCAN+rVV10's barrier from 0.56 to 0.75 eV, so it probably depends on the cell's size too."]}, "run_times": ["relaxation with r²SCAN+rVV10 in our DFT code (3 atoms): 7 s on 8 vCPUs (AMD EPYC).", "starting structures, relaxed by the learned potential PET-MAD-S 1.6 (47 atoms): 28 s on 4 vCPUs (AMD EPYC).", "r²SCAN+rVV10 relaxations in our DFT code, with searches for lower electronic states, 32 runs (47 to 48 atoms): 24 to 332 s each on 16 vCPUs (AMD EPYC, Intel Xeon).", "a search for resting places and paths, by the learned potential PET-MAD-S 1.6 (48 atoms): 1,204 s on 8 vCPUs (AMD EPYC).", "r²SCAN+rVV10 climbing elastic band in our DFT code, with a search for lower electronic states at its top, 6 runs (48 atoms): 296 to 839 s each on 16 vCPUs (AMD EPYC).", "single points in our DFT code, with searches for lower electronic states, by r²SCAN+rVV10, rev-vdW-DF2, RPBE, 6 runs (1 to 48 atoms): 25 to 211 s each on 16 vCPUs (AMD EPYC).", "HSE06+rVV10 single point in our DFT code, started from r²SCAN+rVV10's, with searches for lower electronic states, 6 runs (1 to 48 atoms): 11 to 22 s each on one H200.", "single points in our DFT code, with searches for lower electronic states, by r²SCAN+rVV10 (47 atoms): 135 s on 16 vCPUs (AMD EPYC).", "r²SCAN+rVV10 relaxation of the solid metal in our DFT code (1 atoms): 11 s on 8 vCPUs (AMD EPYC)."]}